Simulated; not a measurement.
{"formula": "ScHf2Zr4Ti", "space_group": "P4/mmm", "property": "orbital make-up of the electronic states", "method": {"name": "r²SCAN, with Löwdin's projections of the states", "program": "our DFT code", "known_error": "In our tests on 61 crystals, our DFT code and VASP agreed within 0.05 eV on a centre and 1 point on a share nine times in ten, but another choice of orbitals often changes a share by 10 to 60% of itself, and typically moves a centre by 0.1 eV, or by 0.3 for an early metal's d and 0.7 for a metal's p."}, "notes": ["Our DFT code projects the states on free atoms' orbitals, made orthogonal by Löwdin's method, and our own script averages over energy, so counts and shares are approximate.", "A shell's centre is the mean energy of the middle 80% of its filled states, over all its element's atoms, and its marks are the means around their 10% and 90% points. Its count includes its share of the bonds, so a formally empty shell has one too.", "Energies are from the Fermi level, and states are counted down to −17 eV. A shell may have gaps between its marks, so its centre is a mean and needn't be a level. Weight in a distant band can pull a mark far out, and the centre too.", "Densities of states are of both spins, and are converged to about 5%, except beside narrow peaks and in dips. Those at the Fermi level are averaged over about 0.1 eV, so beside a steep edge they take in its tail.", "The rest of the states lies in shells that aren't named, such as most elements' outer s, or in no orbital, as between the atoms. Most metals' empty p shells aren't projected on, so their neighbours' counts and shares take in part of that weight.", "The d shell of Sc is wide enough to take in part of the neighbours' states, so its weight in the filled states and at the Fermi level can be too high.", "These states are calculated without spin–orbit coupling, which would split Hf 5d."], "structure": {"cell": {"a": 4.471, "c": 8.949}, "sites": [["Sc", "1a", 0, 0, 0], ["Hf", "1b", 0, 0, 0.5], ["Hf", "1c", 0.5, 0.5, 0], ["Zr", "4i", 0, 0.5, 0.2574], ["Ti", "1d", 0.5, 0.5, 0.5]], "relaxed_in": "r²SCAN", "starting_structure": "a calculated one from the Alexandria database"}, "values": {"filled_shells": {"Sc 3d": {"electrons_per_atom": 1.7, "centre_eV": -1.26, "lower_mark_eV": -2.7, "upper_mark_eV": -0.2}, "Hf 5d": {"electrons_per_atom": 3.1, "centre_eV": -1.39, "lower_mark_eV": -2.7, "upper_mark_eV": -0.3}, "Zr 4d": {"electrons_per_atom": 3.2, "centre_eV": -1.39, "lower_mark_eV": -2.8, "upper_mark_eV": -0.3}, "Ti 3d": {"electrons_per_atom": 2.7, "centre_eV": -1.16, "lower_mark_eV": -2.5, "upper_mark_eV": -0.2}}, "states_at_the_fermi_level_per_eV_per_atom": 1.51, "mean_states_per_eV_per_atom_in_ranges_from_the_fermi_level": {"−1.5 to 0 eV": 1.23, "−0.3 to 0 eV": 1.37, "0 to 0.3 eV": 1.48, "0 to 1.5 eV": 1.39}, "shares_at_the_fermi_level_percent": {"Zr 4d": 43, "Hf 5d": 18, "Ti 3d": 14, "Sc 3d": 9, "the rest": 16}, "states_at_the_fermi_level_per_eV_per_atom_of_its_element": {"Sc 3d": 1.04, "Hf 5d": 1.09, "Zr 4d": 1.31, "Ti 3d": 1.69}}, "ground_state": {"method": "r²SCAN", "program": "our DFT code", "energy_above_hull_meV_per_atom": 117, "magnetic_order": "none"}, "notes_on_the_results": {"notes": ["Within 1.5 eV of the Fermi level the density of states, per eV and atom and averaged over about 0.1 eV, is highest (1.57) at +0.75 eV. Within 1.5 eV of the Fermi level it is lowest (1.15) at −0.45 eV."]}, "run_times": {"this_property": ["Our DFT code, r²SCAN single point with density of states (8 atoms, 256 k-points, 1,800-point k-mesh for the density of states): 10 s on 16 vCPUs (AMD EPYC)."]}}